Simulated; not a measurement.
{"formula": "Y2ZnO4", "space_group": "C2/m", "property": "point defect", "of": {"defect": "Y on Zn's site"}, "method": {"name": "DD-RSH-CAM supercell at one k-point, with the atoms held where r²SCAN left them after a search in PBEsol, and corrected for its size", "program": "VASP 6.6.1, with our DFT code for the band gap and the permittivities, and pydefect 0.10.1 for the correction"}, "notes": ["Charges from +1 to −3 were calculated, in a supercell of 70 atoms whose images lie 9.7 Å apart. There, at one mean-value k-point, away from Γ, VASP relaxed 20 defect structures with PBEsol, and then, with r²SCAN, the best at each charge that the defect held. A relaxation stops, often at its first step in the second functional, once it is predicted to gain under 4 meV more in the first or 8 meV in the second, and that gain is counted. One that runs out of steps may have up to 50 meV left. The size correction (after Kumagai and Oba) uses a static permittivity of 11 to 25 by axis.", "This Y has its usual valence at a charge of +1, so at −1 and −3 the last electrons may be trapped on the host's atoms beside it. Only the nearest neighbours are listed, so longer bonds may be left out.", "The remaining notes are on the crystal's structure and ground state.", "The gap in r²SCAN is typically 20 to 30% too narrow, by our tests."], "caution": "Some of these results are doubtful; see the notes after them.", "structure": {"cell": {"a": 13.357, "b": 3.541, "c": 9.724, "beta": 121.08}, "sites": [["Y", "4i", 0.1132, 0, 0.4517], ["Y", "4i", 0.3433, 0, 0.1874], ["Zn", "4i", 0.349, 0, 0.7898], ["O", "4i", 0.0809, 0, 0.6544], ["O", "4i", 0.2548, 0, 0.3677], ["O", "4i", 0.298, 0, 0.9326], ["O", "4i", 0.4546, 0, 0.7211]], "relaxed_in": "r²SCAN", "starting_structure": "a guess, made by putting other elements into another crystal's structure, and relaxing or resizing it with learned potentials"}, "values": {"host_band_gap_eV": 6.03, "stable_charges": [1, -1, -3], "transition_levels": [{"charges": "+1/-1", "above_valence_band_eV": 4.48, "below_conduction_band_eV": 1.55}, {"charges": "-1/-3", "above_valence_band_eV": 4.93, "below_conduction_band_eV": 1.1}]}, "ground_state": {"method": "r²SCAN", "program": "our DFT code", "energy_above_hull_meV_per_atom": 63, "magnetic_order": "none"}, "notes_on_the_results": {"notes": ["VASP then ran DD-RSH-CAM on five of the defect's structures and on the perfect cell, with the atoms held. Those are the states that were stable in r²SCAN or might become so, and the hybrid hasn't tested any other charge. The valence-band top is the perfect cell's highest level, moved by r²SCAN's step from its k-point to the true top, and the gap of 6.0 eV is DD-RSH-CAM's by our DFT code. DD-RSH-CAM's share of exact exchange falls from 100% at short range to 26% at long range, which is the inverse of the crystal's electronic permittivity, and is half way between at 0.3 Å.", "As the Fermi level rises through the gap, the defect's charge goes from +1 to −1, then −3. (+1/−1) lies 4.48 eV above the valence-band top and 1.55 eV below the conduction-band bottom. It takes more than one electron at once (negative U), and there the charge 0 lies 0.41 eV higher. (−1/−3) lies 4.93 eV above the valence-band top and 1.10 eV below the conduction-band bottom. It takes more than one electron at once (negative U), and there the charge −2 lies 0.21 eV higher.", "Counting from the valence-band top, the study from r²SCAN's energies, in HSE06's gap of 4.6 eV, has (+1/−1) at 3.40 eV; (−1/−2) at 3.44 eV; (−2/−3) at 3.56 eV. That puts (+1/−1) 1.23 eV, (−1/−2) 1.19 eV and (−2/−3) 1.07 eV below HSE06's conduction-band bottom.", "At a charge of +1, it has 4 O at 2.07 to 2.38 Å, where Zn had 3 O at 1.83 to 2.28 Å, and lies 1.3 Å off the site, and one O atom has moved 0.7 Å towards the defect's site. At a charge of −1, it has 4 O at 2.10 to 2.30 Å, where Zn had 4 O at 1.83 to 2.28 Å, and lies 0.5 Å off the site, and one Zn atom has moved 1.2 Å towards the defect's site. At a charge of −3, it has 4 O at 2.14 to 2.39 Å, where Zn had 3 O at 1.83 to 2.28 Å, and lies 1.4 Å off the site, and one Zn atom has moved 1.3 Å away from the defect's site.", "At a charge of −2, DD-RSH-CAM leaves a force of 0.7 eV/Å, net of any in the perfect cell, on an atom of a localised state that misses being stable by 0.21 eV, so that state might gain up to some tenths of an eV by relaxing.", "At a charge of −3 at least one starting structure didn't settle, or rearranged the whole cell, and is left out.", "In the study in r²SCAN, the last electron at a charge of −3 is bound hardly more deeply, if at all, than one that traps itself in the perfect crystal, which gains 0.98 eV with its self-interaction avoided. So it may belong or pass to the host, and that charge may not be stable. In our tests on nine oxides of Zn, Cd or main-group metals, DD-RSH-CAM's gap was always wider than the measured one, by 0.7 eV on average. So this gap may be too wide, and levels may lie nearer one edge or both than is given."], "on_the_method": {"known_error": "This sort of defect wasn't checked systematically, but donors' levels deeper than 0.1 eV were 0.4 eV from measured ones on average, and anion vacancies' 0.2 eV."}}, "run_times": {"this_property": ["Our DFT code, r²SCAN DFPT permittivity and Born charges with their ground state (14 atoms, 54 k-points, further k-points of its own for the field's response): 14 s on 16 vCPUs (AMD EPYC).", "Our DFT code, RPA@r²SCAN dielectric matrix at one q-point with its ground state (14 atoms, 3 k-points, 822 empty bands, 150 eV screening cutoff): 11 s on 16 vCPUs (Intel Xeon).", "Our DFT code, DD-RSH-CAM single point (14 atoms, 36 k-points): 45 s on 16 vCPUs (Intel Xeon).", "Our DFT code, DD-RSH-CAM's screened stand-in single point with band energies (14 atoms, 36 k-points, bands at 2 k-points): 63 s on 16 vCPUs (Intel Xeon).", "Our DFT code, r²SCAN single point (14 atoms, 54 k-points): 9 s on 4 vCPUs (Intel Xeon).", "Our DFT code, HSE06 single point with band energies (14 atoms, 36 k-points, bands at 2 k-points): 43 s on 16 vCPUs (Intel Xeon).", "Our DFT code, r²SCAN single point with band energies (14 atoms, 108 k-points, bands at 4 k-points): 16 s on 4 vCPUs (Intel Xeon).", "Our DFT code, r²SCAN DFPT Γ-point phonons, permittivity and Born charges with their ground state (14 atoms, 54 k-points, further k-points of its own for the field's response): 34 s on 16 vCPUs (AMD EPYC).", "pydefect, finite-size charge corrections, 24 runs: 2 s each on 4 vCPUs, summing to 48 s.", "Its runs, timed or not, include those on the perfect crystal, and the semilocal search for the defect's structures."]}}